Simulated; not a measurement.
{"step": "Ir(hfac)* + O* → Ir(CF3C(O)CC(CF3)O)* + OH*", "abbreviations": {"hfac": "hexafluoroacetylacetonate, C5HO2F6"}, "face": "Ir(100)", "about": "Part of a network of reactions for the thermal atomic layer deposition of Ir on itself. The slab was cut from the crystal at rev-vdW-DF2's lattice (a = 3.859 Å), and is 7.7 Å thick, with its lowest 60% of atoms held. In rev-vdW-DF2 its surface energy is 22% above that of the lowest face that was tried, (111). In rev-vdW-DF2's tests of this slab with Cl, CO and an adatom, a finer k-mesh than the energies' moved an energy of adsorption by up to 0.009 eV (0.5%), a wider cell (where the site was the same) by 0.02 eV (0.9%), and more held layers by 0.06 eV (3.3%), where the percentages are of those energies' mean size. This face is as it was cut. A real clean Ir(100) takes on a denser, nearly hexagonal top layer, which many adsorbates undo, and which wasn't calculated.", "method": "Plane-wave PAW DFT in our DFT code. rev-vdW-DF2 made the structures and vibrations, from starts that learned potentials proposed, and r²SCAN+rVV10, optB88-vdW and RPBE are single points on those structures. optB88-vdW is close kin to rev-vdW-DF2, so their agreement shows little, and RPBE has no dispersion, so it binds large fragments too weakly. A star marks what is adsorbed. Each fragment is alone in its cell on a clean face, where a film that grows is crowded and rough. Energies are electronic, with no zero-point energy unless they say so. The slab is Ir125, with its lowest 75 atoms held, in a cell of 1.86 nm² by 25 Å, with a dipole correction. Its k-mesh is 2×2 shifted for structures and 3×3 shifted for energies, which are extrapolated from a Gaussian smearing of 0.2 eV. Each energy had a search for lower electronic states. rev-vdW-DF2's also tested for a magnet, and the other methods have spin only where it found one. Wavenumbers are with the slab held still, so by the reduced mass the stretch of a bond to one of its atoms is too low, by up to about half where that atom is much the lighter. Reactants and products are each at their lowest found, and apart, from runs that aren't among those timed here. Atoms count as bonded within 1.22 times the sum of their covalent radii plus 0.1 Å, and hollows of different stacking aren't told apart.", "search": "The learned potential PET-MAD began 18 scans and 40 guesses with the bonds half made, and refined the lowest, which it also tried at 24 other places. Another learned potential climbed from 32 copies of the lowest tops. DFT tried 3 of the lowest paths, and a lower one may exist. Moves between sites and conformers are taken to be faster than the step. One calculator jumped between all these structures, which is the likely cause of any warning on its trajectory's energy.", "known_errors": ["Against 15 barriers of small molecules on Ru, Rh, Ir and NiAl, derived from measurements (three are those of functionals that match molecular beams, one of them RPBE), the mean absolute error was 0.41 eV (46% of the mean size) in rev-vdW-DF2, 0.50 (55%) in r²SCAN+rVV10, 0.35 (39%) in optB88-vdW and 0.16 (18%) in RPBE. On average rev-vdW-DF2 put the 7 from the gas 0.56 eV (77%) too low, the 5 splittings on the surface 0.29 eV (31%) too low and the 3 recombinations 0.28 eV (22%) too high. In rev-vdW-DF2, 29 differences between them of over 0.2 eV (0.87 on average) were 58% off, and 86% had the right sign. So rev-vdW-DF2 missed our pass mark (0.2 eV and 25%, with differences under 50% off and 85% right in sign). RPBE met it. Trends between faces are barely tested. No measured case had a halogen, a precursor or a large ligand, or was on Mo or a silicide.", "In all 26 whole reactions that were checked against tabulated enthalpies (of metal halides, carbonyls and RuO₄), all four methods put the way from the gaseous precursor to the film too far uphill, by a mean 1.6 to 1.9 eV a molecule (47% to 57% of the mean size). Their spread doesn't show this error, and how it's shared among the steps is unknown.", "A random 162 steps were searched again on PET-MAD alone, about three times as hard and from another seed. In rev-vdW-DF2 its top was over 0.1 eV lower (about 14% of a typical barrier) in 24, and that much higher in 11. Only 10 of the lower ones were converged saddles that lead to the products, and those were at most 0.5 eV lower.", "As a test of the program alone, VASP made r²SCAN+rVV10 single points on the same structures for 1099 steps of smaller fragments without spin. Its barriers differed from our DFT code's by a mean 0.004 eV (0.6% of their mean size), and by at most 0.03."], "outcome": "The top is a saddle that was converged on DFT's forces, with a negative curvature along its mode. DFT relaxations from its two sides gave the structures before and after it. Those could stop at 0.05 eV/Å, so either may be a shelf and no true minimum.", "top_above_the_reactants_eV": {"rev-vdW-DF2": 1.03, "r²SCAN+rVV10": 1.23, "optB88-vdW": 1.08, "RPBE": 0.87, "range": "0.36 eV, 34% of their mean size (0.20 eV without RPBE)"}, "reaction_energy_eV": {"rev-vdW-DF2": -0.35, "r²SCAN+rVV10": -0.37, "optB88-vdW": -0.33, "RPBE": -0.5, "range": "0.17 eV, 44% of their mean size (0.04 eV without RPBE)", "signs": "agree"}, "rates": {"about": "By transition-state theory, at kT/h over the highest in free energy of the top and the two sides, with no tunnelling, diffusion or count of equivalent paths. Where two fragments meet, a constant is per site, and is to be multiplied by both coverages. The adsorbate's atoms vibrate harmonically on a rigid slab, with imaginary modes and those under 50 cm⁻¹ raised to that, which understates the entropy of what is loosely bound.", "°C": [200, 300, 400], "forward": {"rev-vdW-DF2_zero_point_change_to_the_top_eV": -0.16, "rev-vdW-DF2_prefactor_over_the_top_at_300_°C_per_s": "1.6e+13", "log10_rate_constant_per_s": {"rev-vdW-DF2": [3.8, 5.5, 6.7], "r²SCAN+rVV10": [1.7, 3.8, 5.3], "optB88-vdW": [3.3, 5.1, 6.3], "RPBE": [5.6, 7.0, 8.0], "range": [3.9, 3.2, 2.7], "range_without_RPBE": [2.1, 1.7, 1.4]}}, "backward": {"rev-vdW-DF2_zero_point_change_to_the_top_eV": -0.15, "rev-vdW-DF2_prefactor_over_the_top_at_300_°C_per_s": "3.5e+12", "log10_rate_constant_per_s": {"rev-vdW-DF2": [-0.6, 1.7, 3.4], "r²SCAN+rVV10": [-2.9, -0.1, 1.8], "optB88-vdW": [-0.9, 1.4, 3.1], "RPBE": [-0.4, 1.9, 3.5], "range": [2.5, 2.0, 1.7], "range_without_RPBE": [2.3, 1.8, 1.6]}}}, "in_rev-vdW-DF2": {"apart": {"Ir(hfac)*": "Ir to 4 Ir; C to 1 Ir (×3); O to 2 Ir", "O*": "O to 2 Ir", "Ir(CF3C(O)CC(CF3)O)*": "Ir to 4 Ir; O to 2 Ir; C to 1 Ir; C to 2 Ir", "OH*": "O to 2 Ir"}, "along_the_path": {"before": {"eV_against_the_top_on_the_structures_mesh": -0.84, "parting_C4–H5_Å": 1.1, "forming_H5–O16_Å": 1.99, "bonded": "Ir to 4 Ir; C to 1 Ir (×2); O to 1 Ir; O to 2 Ir"}, "top": {"eV_against_the_top_on_the_structures_mesh": 0.0, "parting_C4–H5_Å": 1.52, "forming_H5–O16_Å": 1.13, "bonded": "Ir to 4 Ir; C to 1 Ir (×2); O to 1 Ir; O to 2 Ir"}, "after": {"eV_against_the_top_on_the_structures_mesh": -0.47, "parting_C4–H5_Å": 2.71, "forming_H5–O16_Å": 0.98, "bonded": "Ir to 4 Ir; C to 1 Ir (×2); O to 1 Ir; O to 2 Ir"}}, "at_the_top": {"bonds_to_the_slab_Å": {"Ir1–Ir(s)": [2.5, 2.51, 2.67, 2.68], "C4–Ir(s)": [2.06], "C6–Ir(s)": [2.13], "O7–Ir(s)": [2.01], "O16–Ir(s)": [2.02, 2.04]}, "own_bonds_Å": {"Ir1–O2": 2.02, "Ir1–C3": 2.16, "O2–C3": 1.33, "C3–C4": 1.49, "C4–C6": 1.51, "C6–O7": 1.39, "C6–C8": 1.54, "C8–F9": 1.35, "C8–F10": 1.35, "C8–F11": 1.35, "C3–C12": 1.54, "C12–F13": 1.35, "C12–F14": 1.35, "C12–F15": 1.35}, "bader_charge_e": -1.33, "bader_charges_e": {"Ir1": 0.29, "O2": -0.92, "C3": 0.59, "C4": -0.25, "C6": 0.47, "O7": -0.89, "C8": 1.76, "F9": -0.64, "F10": -0.61, "F11": -0.64, "C12": 1.77, "F13": -0.64, "F14": -0.61, "F15": -0.62, "O16": -0.86}, "work_function_eV": {"clean": 5.81, "with_it": 6.13}, "d_band_centre_of_the_bonded_atoms_when_clean_eV": -2.03, "largest_move_of_a_slab_atom_Å": 0.14, "wavenumbers_cm-1": "939i 31 49 58 63 68 74 93 108 115 144 165 189 218 226 244 289 309 353 380 404 421 432 475 501 505 511 549 565 594 630 672 723 747 795 861 939 967 1050 1071 1090 1104 1114 1172 1191 1200 1257 1266", "structure_Å": "Ir1 0.00 0.00 1.76; O2 -1.08 0.08 3.47; C3 -1.25 1.29 2.95; C4 -2.33 1.61 1.98; H5 -2.62 3.10 1.88; C6 -3.67 0.91 1.98; O7 -3.68 -0.48 1.94; C8 -4.60 1.36 3.12; F9 -4.73 2.70 3.18; F10 -4.09 0.95 4.31; F11 -5.84 0.82 3.01; C12 -0.58 2.41 3.77; F13 -0.41 3.55 3.06; F14 -1.35 2.71 4.84; F15 0.63 2.01 4.21; O16 -2.74 4.17 1.51; Ir(s) -1.32 -1.22 0.02; Ir(s) -1.43 1.55 0.12; Ir(s) 1.42 -1.19 0.07; Ir(s) 1.37 1.55 0.06; Ir(s) -4.15 1.53 0.01; Ir(s) -4.07 -1.17 0.09; Ir(s) -4.17 4.29 0.08; Ir(s) -1.31 4.31 0.06"}}, "notes": ["Whatever has over nine atoms other than H is in a wider cell than the rest. Each energy is taken against its own cell's clean slab."], "run_times": ["a search for a fragment's poses with the learned potential PET-MAD (140 atoms): 1,617 s on 16 vCPUs (AMD EPYC).", "a search for a step's saddles with the learned potential PET-MAD (141 atoms): 2,880 s on 16 vCPUs (AMD EPYC).", "rev-vdW-DF2 search for a saddle and its ends in our DFT code, with the learned potential PET-MAD choosing the steps, 2 runs (141 atoms): 2,058 to 3,434 s each on 16 vCPUs (AMD EPYC, Intel Xeon).", "rev-vdW-DF2 relaxation of a slab in our DFT code (125 atoms): 186 s on 16 vCPUs (Intel Xeon).", "a run of our DFT code that needed more memory, 2 runs (125 to 141 atoms): 414 to 450 s each on 16 vCPUs (AMD EPYC, Intel Xeon).", "rev-vdW-DF2 single point on a slab in our DFT code, with a search for lower electronic states, 2 runs (125 to 141 atoms): 815 to 863 s each on 32 vCPUs (Intel Xeon).", "r²SCAN+rVV10 single point on a slab in our DFT code, with a search for lower electronic states, 2 runs (125 to 141 atoms): 405 to 688 s each on 16 vCPUs (AMD EPYC, Intel Xeon).", "optB88-vdW single point on a slab in our DFT code, with a search for lower electronic states, 2 runs (125 to 141 atoms): 155 to 191 s each on 16 vCPUs (AMD EPYC).", "RPBE single point on a slab in our DFT code, with a search for lower electronic states, 2 runs (125 to 141 atoms): 221 to 231 s each on 16 vCPUs (Intel Xeon).", "rev-vdW-DF2 single point on a slab in our DFT code, with a search for lower electronic states (125 atoms): 291 s on 16 vCPUs (Intel Xeon).", "searches for saddles and their ends with a learned potential, and not DFT (141 atoms): 31 s on one shared H100.", "rev-vdW-DF2 force constants of an adsorbate by finite differences in our DFT code, 3 runs (141 atoms): 1,405 to 2,030 s each on 16 vCPUs (AMD EPYC, Intel Xeon)."]}